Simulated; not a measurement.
{"formula": "MnCo2Ni8", "space_group": "C2/m", "property": "Bader charges", "method": {"name": "r²SCAN, with Bader's analysis of the density", "program": "our DFT code", "known_error": "In our tests on over 100 crystals, our DFT code's and VASP's mean charges of an element differed by 0.01 e in the median, and by about 0.3 e at most, in perchlorates, where our DFT code's match a calculation with all the electrons."}, "notes": ["A Bader charge is not an oxidation state: in a salt it's usually smaller, and in an alloy it also counts how the atoms share the space.", "Our own script averages the atoms' charges, and gives any maximum of the density on a bond between two like atoms of a non-metal or metalloid to those atoms.", "Electrons between the atoms, as in an electride, count as an atom's unless the density has a maximum there.", "The remaining notes are on the crystal's structure and ground state.", "r²SCAN puts the magnetic metals Cr, Fe and Co too low in energy beside many of their compounds, so one that has been made can seem unstable, most of all where that element is among its competing phases.", "r²SCAN can give a metal moments that are too large, or that the real one lacks, and can choose the wrong order."], "structure": {"cell": {"a": 12.678, "b": 3.523, "c": 5.498, "beta": 104.48}, "sites": [["Mn", "2a", 0, 0, 0], ["Co", "4i", 0.2715, 0, 0.3654], ["Ni", "4i", 0.0916, 0, 0.4562], ["Ni", "4i", 0.1837, 0, 0.9103], ["Ni", "4i", 0.3625, 0, 0.8136], ["Ni", "4i", 0.4517, 0, 0.2775]], "relaxed_in": "r²SCAN", "starting_structure": "a calculated one from the Alexandria database"}, "values": {"mean_charges_e": {"Mn": 0.68, "Co": 0.18, "Ni": -0.13}, "mean_basin_volumes_Å3": {"Mn": 10.0, "Co": 10.4, "Ni": 11.0}}, "ground_state": {"method": "r²SCAN", "program": "our DFT code", "energy_above_hull_meV_per_atom": 24, "magnetic_order": "ferromagnetic"}, "run_times": {"this_property": ["Our DFT code, r²SCAN single point with Bader charges (11 atoms, 800 k-points, spin-polarised): 2.1 min on 16 vCPUs (AMD EPYC)."]}}